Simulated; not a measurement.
{"formula": "Tl2PbZrS4", "space_group": "C2/c", "property": "lattice thermal conductivity", "of": {"temperature_K": 600}, "method": {"name": "the phonons' Boltzmann equation with three-phonon, four-phonon and isotope scattering, and wave-like tunnelling between branches, on forces from r²SCAN+rVV10", "program": "The DFT code, phono3py 4.13 and FourPhonon 1.3, with our own scripts for the force constants", "known_error": "In our tests near 300 K, some in PBEsol, crystals that were too anharmonic for this method or had imaginary modes came out at 0.3 to 4 times the measured value."}, "notes": ["Wavevectors q are in the reciprocal axes of the conventional cell.", "The vibrations are calculated without spin–orbit coupling, which can shift them with such heavy atoms.", "The remaining notes are on the crystal's structure and ground state.", "Without spin–orbit coupling, the gap in r²SCAN+rVV10 of a compound of Pb, Bi or Po can be far wider than the real one, as it is in PbTe and Bi₂Te₃.", "With spin–orbit coupling a gap in r²SCAN+rVV10 is usually too narrow, so it needn't be nearer the real one than the gap without."], "caution": "Some of these results are doubtful; see the notes after them.", "structure": {"cell": {"a": 15.431, "b": 8.226, "c": 6.776, "beta": 109.09}, "sites": [["Tl", "8f", 0.2492, 0.1257, 0.2324], ["Pb", "4e", 0, 0.8767, 0.25], ["Zr", "4e", 0, 0.3778, 0.25], ["S", "8f", 0.0971, 0.396, 0.0024], ["S", "8f", 0.107, 0.1606, 0.4651]], "relaxed_in": "r²SCAN+rVV10", "starting_structure": "a measured one from the Crystallography Open Database"}, "values": {"conductivity_W_per_m_K": null}, "ground_state": {"method": "r²SCAN+rVV10", "program": "dft", "energy_above_hull_meV_per_atom": 0, "magnetic_order": "none"}, "notes_on_the_results": {"notes": ["The conductivity isn't settled, since at 600 K the calculated widths of its phonons are on average 12.4% of their frequencies, and we trust this perturbation theory only up to 8%. The fitted force constants give no imaginary phonon.", "The solution itself came to 0.55 W/(m K), as a mean over directions. That and the figures below may be far off, and count as no values. In our tests, crystals that were too anharmonic mostly came out at 0.4 to 0.9 times their measured conductivities, but CuI at 4 times. The force constants were fitted to the forces in 86 randomly displaced supercells, with Born charges found by perturbation theory with r²SCAN.", "By direction, the solution came to 0.49 W/(m K) along a, 0.60 along b and 0.59 along c, and its principal values are 0.48, 0.59 and 0.60. The lowest lies 3° from the normal to b and c.", "The heat capacity is 1.61 MJ/(m³ K). In displacements as large as classical thermal motion's, the cubic forces are 29% of the harmonic ones. The strongest bonds set that figure, which says little of a loosely held atom. Over all the modes, most of which carry little heat, the phonons' widths are on average 12.4% of their frequencies. Four-phonon collisions make 27% of the scattering of those that carry the heat.", "Half of the heat is carried by phonons below 24 cm⁻¹, and nine tenths below 109, in a spectrum that reaches 318. Half is carried by free paths of over 10 nm, in modes that hold 0.59% of the heat capacity. Half is carried by phonons that are faster than 1.5 km/s, and half by those that live longer than 6.1 ps. These medians follow whichever modes still carry the heat, so more scattering can raise them.", "By frequency, in steps of 25 cm⁻¹ from zero, the shares of the heat are 54, 26, 6, 2, 2, 1, 2, 1, 1 and 2%, with 3% above 250. By branch, counted from the lowest at each wavevector, the first 6 carry 31, 24, 20, 1, 0 and 0%, and the other 42 together 23%.", "These are the 8 modes with the largest shares of the heat on this mesh of 378 wavevectors, each with its number of equivalent wavevectors, its frequency, speed and lifetime, and their joint share: branch 3 at q = (0, 0, 1/9), ×2, 18 cm⁻¹, 3.0 km/s, 20 ps, 4.9%; branch 3 at q = (1/3, 0, 0), ×2, 24 cm⁻¹, 2.9 km/s, 14 ps, 4.3%; branch 2 at q = (1/3, 0, −1/9), ×2, 14 cm⁻¹, 1.8 km/s, 25 ps, 2.9%; branch 3 at q = (0, 1/7, 0), ×2, 20 cm⁻¹, 3.2 km/s, 10 ps, 2.9%; branch 1 at q = (0, 1/7, 1/9), ×4, 12 cm⁻¹, 1.5 km/s, 21 ps, 2.4%; branch 2 at q = (0, 1/7, 1/9), ×4, 16 cm⁻¹, 2.1 km/s, 10 ps, 2.4%; branch 1 at q = (1/3, 1/7, −1/9), ×4, 18 cm⁻¹, 1.8 km/s, 12 ps, 2.1%; branch 1 at q = (1/3, 1/7, 0), ×4, 14 cm⁻¹, 1.5 km/s, 14 ps, 1.9%. The modes nearest Γ also stand for the longer waves that the mesh misses, so their shares, and those of the lowest frequencies, depend on the mesh. The four-phonon rates are sampled at random, so the lifetime and share of a mode that is scattered mostly that way can be far off.", "It would be 26% higher without four-phonon scattering, the same with one isotope of each element, and the same by relaxation times. Tunnelling between modes gives 44% of it, or 0.24 W/(m K), which is left out of the shares of the heat above. Our own correction for the longest sound waves, which phono3py's mesh samples poorly, gives 9% of the conductivity. In grains of 100 nm, whose walls scatter every phonon, it is 0.51 W/(m K), or 93% as much. That includes 0.24 W/(m K) of tunnelling, which was calculated again with the walls' scattering added to the modes' widths. Of the heat in those grains, tunnelling aside, half is carried below 26 cm⁻¹ and nine tenths below 153, and the lowest three branches carry 71%. With tunnelling, the conductivity within such a grain is 0.44 W/(m K) along a, 0.56 along b and 0.54 along c. Tunnelling isn't calculated again for the mean values without four-phonon scattering and with one isotope of each element, but is held at 0.24 W/(m K).", "By the fitted force constants, the lowest optical mode at Γ is 35 cm⁻¹, with 77% of its kinetic energy on Tl and 19% on Pb; and the lowest mode of the waves that double the cell, at q = (1, 0, 1/2), is 26 cm⁻¹, with 60% of its kinetic energy on Tl and 26% on Pb. Under 40 cm⁻¹ the fit can be off by tens of cm⁻¹, and can hide a weak instability. A mode can be low because its atoms are heavy, so these shares needn't show which atom is held most loosely.", "At 600 K its phonons are strongly damped. Heat then also shifts their frequencies, which is left out, and can change the value by a third or more.", "A separate calculation of its harmonic spectrum, by frozen waves, found no imaginary mode at its own wavevectors."]}, "run_times": {"this_property": ["Drawing of randomly displaced supercells: 2 s on 4 vCPUs (AMD EPYC).", "r²SCAN+rVV10 single point, 90 runs: from 8 s (48 atoms, 4 k-points) to 32 s (80 atoms, 9 k-points) on 16 vCPUs (AMD EPYC), summing to 26 min.", "r²SCAN DFPT permittivity and Born charges with their ground state (16 atoms, 48 k-points, further k-points of its own for the field's response): 53 s on 16 vCPUs (AMD EPYC).", "phono3py and FourPhonon, phonon Boltzmann transport with three-phonon scattering and randomly sampled four-phonon processes, after a fit of force constants to given forces (16 atoms, 378 three-phonon q-points): 4.0 min on 16 vCPUs (AMD EPYC).", "Together these used 8.1 vCPU-hours."]}}